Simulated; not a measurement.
{"formula": "Zn2SnSiAs4", "space_group": "I-4", "property": "surface energy and band edges", "of": {"face": "(1 1 0)", "terminations": ["ZnSnAs2, with As at 1.93 Å beneath it as cut", "As, with ZnSi at 0.10 Å beneath it as cut"]}, "method": {"name": "r²SCAN on a slab, with HSE06 for the band edges that are marked so", "program": "dft", "known_error": "In our tests on ten faces, ionisation energies were on average 0.4 eV off in HSE06 and 0.8 in r²SCAN, and up to 1.1 and 1.7 too low (MgO), and seven faces' affinities 0.3 and 0.4 eV off on average, and up to 0.9 and 1.2; the surface energy is untested."}, "notes": ["The band edges are the crystal's own, and leave out the face's states in the gap, which either side may hold.", "The cut breaks 4.3 Zn–As (2.45 to 2.48 Å), 2.2 Si–As (2.37 Å) and 2.2 Sn–As (2.61 Å) bonds per nm², for the two new faces together.", "The slab's two sides differ, so its energy and stress are their means, and any pair of numbers is in the order of the terminations.", "The slab is bare and stoichiometric. A learned potential (PET-OMat) chose its cut and starting positions, from which r²SCAN relaxed it, with its middle held. A reconstruction may have been missed.", "The values leave out spin–orbit coupling."], "values": {"mean_surface_energy_J_per_m2": 0.71, "ionisation_energy_eV": [5.09, 5.28], "electron_affinity_eV": [4.11, 4.3], "ionisation_energy_hse06_eV": [5.27, 5.46], "electron_affinity_hse06_eV": [3.9, 4.09], "empty_surface_states_below_conduction_bottom_eV": 0.39, "mean_tensile_surface_stress_averaged_over_directions_N_per_m": 0.6, "outer_atoms_move_out_from_slab_middle_A": [{"As": {"least": 0.08, "greatest": 0.3}, "Sn": -0.43, "Zn": -0.47}, {"As": 0.12}]}, "structure": {"cell": {"a": 5.733, "c": 11.356}, "sites": [["Zn", "2a", 0, 0, 0], ["Zn", "2c", 0, 0.5, 0.25], ["Sn", "2b", 0, 0, 0.5], ["Si", "2d", 0, 0.5, 0.75], ["As", "8g", 0.2297, 0.2454, 0.8672]], "relaxed_in": "r²SCAN", "starting_structure": "a calculated one from the Open Quantum Materials Database", "slab": {"atoms": 40, "thickness_A": 20.3, "surface_cell": {"a": 6.98, "b": 6.98, "gamma": 109.0}}}, "ground_state": {"method": "r²SCAN", "program": "dft", "energy_above_hull_meV_per_atom": 7, "magnetic_order": "none"}, "notes_on_the_results": {"notes": ["The remaining notes are on the crystal's structure and ground state.", "At its size, the gap in r²SCAN is typically 20 to 40% too narrow, by our tests, and can be under half the real one."]}, "run_times": {"this_property": ["The learned potential PET-OMat, first guess at the structure, which DFT may not use (8 atoms): 9 s on 4 vCPUs (AMD EPYC).", "The learned potential PET-OMat, screening and relaxations of candidate slabs, 3 runs (at most 128 atoms): from 51 s (1 face) to 6.3 min (14 faces) on 16 vCPUs, summing to 8.6 min.", "r²SCAN single point, 31 runs: from 13 s (24 atoms, 12 k-points, cell with vacuum) to 5.2 min (64 atoms, 48 k-points, cell with vacuum) on 16 vCPUs (AMD EPYC), summing to 39 min.", "r²SCAN single point, 3 runs: from 20 s (8 atoms, 225 k-points) to 37 s (24 atoms, 9 k-points, cell with vacuum) on 4 vCPUs (AMD EPYC), summing to 78 s.", "r²SCAN relaxation in a fixed cell, 12 runs (cell with vacuum): from 40 s (24 atoms, 16 k-points, 5 steps) to 6.7 min (64 atoms, 24 k-points, 9 steps) on 16 vCPUs (AMD EPYC), summing to 22 min.", "r²SCAN single point with band energies, 3 runs (cell with vacuum): from 90 s (40 atoms, 25 k-points, bands at 20 k-points) to 2.9 min (64 atoms, 15 k-points, bands at 22 k-points) on 16 vCPUs (AMD EPYC), summing to 7.2 min.", "r²SCAN single point with band energies, 2 runs (8 atoms, bands at 1 k-point): 7 s (75 k-points) and 9 s (5×5×5 k-mesh) on 4 vCPUs (AMD EPYC).", "HSE06 single point with band energies (8 atoms, 75 k-points, bands at 3 k-points): 29 s on 16 vCPUs (AMD EPYC).", "HSE06 single point, 5 runs (cell with vacuum): from 6.1 min (24 atoms, 9 k-points) to 67 min (48 atoms, 6 k-points) on 16 vCPUs (AMD EPYC), summing to 3.0 h.", "Together these used 69 vCPU-hours.", "These runs were for 6 cuts of its faces together."]}}